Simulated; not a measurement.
{"formula": "Ba6AgIn2N", "space_group": "P2_1/c", "property": "relaxed structure and formation energy", "method": {"name": "r²SCAN", "program": "dft", "known_error": "On alloys and other crystals with few anions or none in our tests, it missed measured formation enthalpies by 0.05 eV per atom and volumes by 1.5% on average. Its competing phases and elements may have used any of our builds. Put on one zero, their energies agreed within 0.13 meV per atom in nine of ten, but about one magnetic run in fifty ended in another state."}, "notes": ["The hull is built from a list of measured and predicted phases of these elements, in the same method. Most of those were relaxed by a learned potential and then loosely by DFT, which in a few left the potential's cell as it was.", "In our tests the cohesive energies of 22 transition metals missed by 0.4 eV per atom on average, and a compound carries its elements' errors in proportion.", "The states at the Fermi level are averaged over about 0.1 eV.", "A label such as Ba1 counts that element's sites, in the structure's order.", "The formation energy is relative to bcc Ba, fcc Ag, tetragonal In and N₂ molecules.", "Our list of phases has no other structure of this formula, so none was compared.", "r²SCAN can give a metal moments that are too large, or that the real one lacks, and can choose the wrong order."], "structure": {"cell": {"a": 8.136, "b": 8.531, "c": 14.193, "beta": 124.37}, "sites": [["Ba", "4e", 0.1732, 0.1743, 0.4539], ["Ba", "4e", 0.287, 0.7212, 0.4567], ["Ba", "4e", 0.3611, 0.0182, 0.2742], ["Ag", "2a", 0, 0, 0], ["In", "4e", 0.2286, 0.0687, 0.7515], ["N", "2d", 0.5, 0, 0.5]], "relaxed_in": "r²SCAN", "before_relaxation": {"source": "a calculated one from the Alexandria database", "space_group": "P2_1/c", "cell": {"a": 8.159, "b": 8.635, "c": 14.245, "beta": 124.02}, "sites": [["Ba", "4e", 0.1692, 0.1747, 0.451], ["Ba", "4e", 0.2863, 0.721, 0.4555], ["Ba", "4e", 0.3669, 0.0184, 0.2738], ["Ag", "2a", 0, 0, 0], ["In", "4e", 0.2245, 0.0749, 0.7521], ["N", "2d", 0.5, 0, 0.5]]}}, "values": {"formation_energy_eV_per_atom": -0.431, "energy_above_hull_meV_per_atom": 55, "cohesive_energy_eV_per_atom": 2.9, "band_gap_eV": 0.0, "states_at_fermi_level_per_eV_per_atom": 0.42, "unenhanced_sommerfeld_coefficient_mJ_per_K2_per_mol_of_atoms": 0.99, "density_g_per_cm3": 4.8, "volume_Å3_per_atom": 40.65, "magnetic_order": "ferromagnetic", "kind_of_order_is_decided_in_this_method": true, "net_moment_μB_per_formula_unit": 2.0, "dimensions_of_bonding": 3, "is_polar": false, "nearest_neighbours_Å": {"Ba–N": 2.74, "Ba–Ag": 3.3, "Ba–In": 3.57}, "neighbours": {"Ba1": "1 N at 2.78 Å, 1 Ag at 3.34 Å, 3 In (1 at 3.57, 1 at 3.84 and 1 at 4.09 Å) and 4 Ba at 3.88 to 3.97 Å", "Ba2": "1 N at 2.80 Å, 1 Ag at 3.32 Å, 3 In (1 at 3.64, 1 at 3.94 and 1 at 3.99 Å) and 4 Ba (1 at 3.91, 2 at 3.92 and 1 at 3.97 Å)", "Ba3": "1 N at 2.74 Å, 1 Ag at 3.30 Å and 2 In at 3.63 and 3.65 Å", "Ag": "6 Ba (2 at 3.30, 2 at 3.32 and 2 at 3.34 Å) [octahedron]", "In": "8 Ba at 3.57 to 4.09 Å", "N": "6 Ba (2 at 2.74, 2 at 2.78 and 2 at 2.80 Å) [NBa₆ octahedron]"}, "lowest_mixture_of_other_formulas": [{"formula": "Ba3InN", "space_group": "C2/m", "share_of_atoms": 0.462, "formation_energy_eV_per_atom": -0.602, "structure_is_from": "our own calculations"}, {"formula": "Ba28In11", "space_group": "Imm2", "share_of_atoms": 0.247, "formation_energy_eV_per_atom": -0.395, "structure_is_by_analogy": true}, {"formula": "BaAg", "space_group": "Pnma", "share_of_atoms": 0.2, "formation_energy_eV_per_atom": -0.267, "structure_is_from": "the Materials Project"}, {"formula": "Ba6In5N", "space_group": "R-3c", "share_of_atoms": 0.091, "formation_energy_eV_per_atom": -0.629, "structure_is_from": "the Materials Project"}], "energy_above_that_mixture_meV_per_atom": 55}, "notes_on_the_results": {"notes": ["DFT reaches this structure both by itself and after a learned potential has taken the relaxation's first steps. No distortion of lower symmetry was looked for, except any that an order of spins or orbitals brings, so the crystal may be unstable against one."]}, "run_times": {"relaxation_and_ground_state": ["The learned potential PET-MAD, first guess at the structure, which DFT may not use (20 atoms): 13 s on 4 vCPUs (AMD EPYC).", "r²SCAN single point, 2 runs (20 atoms, 12 k-points, spin-polarised): 1.7 to 1.9 min each on 4 vCPUs (Intel Xeon).", "r²SCAN single point, 16 runs: from 15 s (20 atoms, 60 k-points, light settings) to 5.8 min (80 atoms, 16 k-points, spin-polarised, light settings) on 16 vCPUs, summing to 33 min.", "r²SCAN relaxation, 9 runs (spin-polarised): from 53 s (20 atoms, 24 k-points, 4 steps) to 34 min (80 atoms, 16 k-points, 7 steps) on 16 vCPUs, summing to 82 min.", "r²SCAN relaxation (80 atoms, 48 k-points, spin-polarised, 2 steps): 11 min on 32 vCPUs (Intel Xeon).", "r²SCAN single point with band energies, 3 runs (20 atoms, 192 k-points, spin-polarised): from 3.4 min (bands at 42 k-points) to 3.5 min (bands at 120 k-points) on 16 vCPUs (Intel Xeon), summing to 10 min.", "Together these used 39 vCPU-hours."]}}